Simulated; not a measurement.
{"formula": "ZnNiHfO4", "space_group": "Imma", "property": "relaxed structure and formation energy", "method": {"name": "r²SCAN+U (U = 2.4 eV on Ni)", "program": "dft", "known_error": "On oxides and halides with a U in our tests, it missed measured formation enthalpies by 0.03 eV per atom and volumes by 1% on average. Its competing phases and elements may have used any of our builds. Put on one zero, their energies agreed within 0.13 meV per atom in nine of ten, but about one magnetic run in fifty ended in another state."}, "notes": ["A learned potential took the relaxation's first steps, and DFT finished it. No distortion of lower symmetry was looked for, except any that an order of spins or orbitals brings, so the crystal may be unstable against one.", "The values with spin–orbit coupling rest on a further run, with no atom moved and the spins started along c. All the others leave it out.", "The hull is built from a list of measured and predicted phases of these elements, in the same method. Most of those were relaxed by a learned potential and then loosely by DFT, which in a few left the potential's cell as it was.", "The energies of the metals with a U, and of O₂, F₂ and Cl₂, each have a shift that is fitted to measured formation enthalpies.", "A label such as O1 counts that element's sites, in the structure's order.", "The formation energy is relative to hcp Zn, Ni's fitted energy, hcp Hf and O₂'s fitted energy.", "Our list of phases has no other structure of this formula, so none was compared.", "Its gap is called direct or indirect in the zone of the magnetic cell, which is twice as large as the crystal's primitive cell and folds its bands.", "In our tests on oxides of divalent Mn or Ni, the gap in r²SCAN with a U was mostly too narrow, by up to 1.8 eV.", "r²SCAN+U can choose the wrong magnetic order, or give one to a crystal that really has none."], "structure": {"cell": {"a": 5.993, "b": 6.284, "c": 8.55}, "sites": [["Zn", "4e", 0, 0.25, 0.6359], ["Ni", "4c", 0.25, 0.25, 0.25], ["Hf", "4a", 0, 0, 0], ["O", "8h", 0, 0.0179, 0.2414], ["O", "8i", 0.2306, 0.25, 0.0014]], "relaxed_in": "r²SCAN+U (U = 2.4 eV on Ni)", "before_relaxation": {"source": "a calculated one from the Alexandria database", "space_group": "Imma", "cell": {"a": 6.05, "b": 6.316, "c": 8.665}, "sites": [["Zn", "4e", 0, 0.25, 0.6366], ["Ni", "4c", 0.25, 0.25, 0.25], ["Hf", "4a", 0, 0, 0], ["O", "8h", 0, 0.0183, 0.239], ["O", "8i", 0.229, 0.25, 0.0016]]}}, "values": {"formation_energy_eV_per_atom": -2.448, "energy_above_hull_meV_per_atom": 65, "band_gap_eV": 3.11, "gap_is_direct": true, "least_direct_gap_eV": 3.11, "density_g_per_cm3": 7.56, "volume_Å3_per_atom": 11.5, "magnetic_order": "antiferromagnetic", "kind_of_order_is_decided_in_this_method": true, "net_moment_μB_per_formula_unit": 0.0, "formation_energy_with_spin_orbit_eV_per_atom": -2.447, "band_gap_with_spin_orbit_eV": 3.11, "dimensions_of_bonding": 3, "is_polar": false, "nearest_neighbours_Å": {"Zn–O": 1.98, "Hf–O": 2.07, "Ni–O": 2.09}, "neighbours": {"Zn": "4 O (2 at 1.98 and 2 at 2.00 Å) [ZnO₄ tetrahedron, angles 108 to 116°]", "Ni": "6 O (4 at 2.09 and 2 at 2.13 Å) [NiO₆ octahedron, angles 86 to 94°]", "Hf": "6 O (2 at 2.07 and 4 at 2.09 Å) [HfO₆ octahedron, angles 83 to 97°]", "O1": "1 Zn at 1.98 Å, 1 Hf at 2.07 Å and 2 Ni at 2.09 Å", "O2": "1 Zn at 2.00 Å, 2 Hf at 2.09 Å and 1 Ni at 2.13 Å"}, "shortest_distances_of_other_pairs_Å": {"Ni–Ni": 3.0, "Ni–Hf": 3.05, "Hf–Hf": 3.14, "Zn–Hf": 3.49, "Zn–Zn": 3.58, "Zn–Ni": 3.62}, "lowest_mixture_of_other_formulas": [{"formula": "HfO2", "space_group": "P2_1/c", "share_of_atoms": 0.429, "formation_energy_eV_per_atom": -3.9, "structure_is_from": "the Materials Project"}, {"formula": "NiO", "space_group": "Fm-3m", "share_of_atoms": 0.286, "formation_energy_eV_per_atom": -1.234, "structure_is_from": "the Materials Project"}, {"formula": "ZnO", "space_group": "P6_3mc", "share_of_atoms": 0.286, "formation_energy_eV_per_atom": -1.71, "structure_is_from": "the Materials Project"}], "energy_above_that_mixture_meV_per_atom": 65}, "notes_on_the_results": {"notes": ["Through its 4 O, Zn shares corners with 6 Ni and 6 Hf. Through its 6 O, Ni shares edges with 2 Ni and 4 Hf, and corners with 6 Zn. Through its 6 O, Hf shares edges with 4 Ni and 2 Hf, and corners with 6 Zn.", "Occupations of the d shells' natural orbitals, out of 1 for each spin, with U = 2.4 eV on Ni: Ni, majority 1.00 × 4, 0.99 and minority 1.00, 0.99 × 2, 0.16, 0.14."]}, "run_times": {"relaxation_and_ground_state": ["The learned potential PET-OMat, first guess at the structure, which DFT may not use (14 atoms): 10 s on 4 vCPUs (AMD EPYC).", "r²SCAN+U single point, 7 runs: from 9 s (14 atoms, 4×4×4 k-mesh, light settings) to 33 s (28 atoms, 36 k-points, spin-polarised, light settings) on 4 vCPUs (AMD EPYC), summing to 2.2 min.", "r²SCAN+U single point, 6 runs (spin-polarised): from 11 s (28 atoms, 32 k-points, light settings) to 24 s (28 atoms, 144 k-points) on 16 vCPUs (AMD EPYC), summing to 89 s.", "r²SCAN+U relaxation (14 atoms, 4×4×4 k-mesh, spin-polarised, 6 steps): 13 s on 16 vCPUs (AMD EPYC).", "r²SCAN+U single point with band energies, 3 runs (28 atoms, spin-polarised): from 16 s (24 k-points, bands at 14 k-points) to 47 s (144 k-points, bands at 72 k-points) on 16 vCPUs (AMD EPYC), summing to 91 s.", "r²SCAN+U+SOC single point with band energies (28 atoms, 24 k-points, bands at 14 k-points): 42 s on 16 vCPUs (AMD EPYC).", "Together these used 72 vCPU-minutes."]}}